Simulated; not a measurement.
{"formula": "Ta5Mo3", "space_group": "C2/m", "property": "orbital make-up of the electronic states", "method": {"name": "r²SCAN, with Löwdin's projections of the states", "program": "our DFT code", "known_error": "In our tests on 61 crystals, our DFT code and VASP agreed within 0.05 eV on a centre and 1 point on a share nine times in ten, but another choice of orbitals often changes a share by 10 to 60% of itself, and typically moves a centre by 0.1 eV, or by 0.3 for an early metal's d and 0.7 for a metal's p."}, "notes": ["Our DFT code projects the states on free atoms' orbitals, made orthogonal by Löwdin's method, and our own script averages over energy, so counts and shares are approximate.", "A shell's centre is the mean energy of the middle 80% of its filled states, over all its element's atoms, and its marks are the means around their 10% and 90% points. Its count includes its share of the bonds, so a formally empty shell has one too.", "Energies are from the Fermi level, and states are counted down to −17 eV. A shell may have gaps between its marks, so its centre is a mean and needn't be a level. Weight in a distant band can pull a mark far out, and the centre too.", "Densities of states are of both spins, and are converged to about 5%, except beside narrow peaks and in dips. Those at the Fermi level are averaged over about 0.1 eV, so beside a steep edge they take in its tail.", "The rest of the states lies in shells that aren't named, such as most elements' outer s, or in no orbital, as between the atoms. Most metals' empty p shells aren't projected on, so their neighbours' counts and shares take in part of that weight.", "These states are calculated without spin–orbit coupling, which would split Ta 5d."], "structure": {"cell": {"a": 10.292, "b": 3.221, "c": 9.259, "beta": 117.54}, "sites": [["Ta", "2a", 0, 0, 0], ["Ta", "4i", 0.2559, 0, 0.3725], ["Ta", "4i", 0.4957, 0, 0.2564], ["Mo", "2c", 0, 0, 0.5], ["Mo", "4i", 0.2531, 0, 0.8822]], "relaxed_in": "r²SCAN", "starting_structure": "a calculated one from the Alexandria database"}, "values": {"filled_shells": {"Ta 5d": {"electrons_per_atom": 3.9, "centre_eV": -1.99, "lower_mark_eV": -4.0, "upper_mark_eV": -0.4}, "Mo 4d": {"electrons_per_atom": 5.3, "centre_eV": -2.06, "lower_mark_eV": -4.0, "upper_mark_eV": -0.6}}, "states_at_the_fermi_level_per_eV_per_atom": 0.75, "mean_states_per_eV_per_atom_in_ranges_from_the_fermi_level": {"−1.5 to 0 eV": 1.25, "−0.3 to 0 eV": 0.92, "0 to 0.3 eV": 0.62, "0 to 1.5 eV": 0.45}, "shares_at_the_fermi_level_percent": {"Ta 5d": 57, "Mo 4d": 27, "the rest": 16}, "states_at_the_fermi_level_per_eV_per_atom_of_its_element": {"Ta 5d": 0.68, "Mo 4d": 0.55}}, "ground_state": {"method": "r²SCAN", "program": "our DFT code", "energy_above_hull_meV_per_atom": 14, "magnetic_order": "none"}, "notes_on_the_results": {"notes": ["Within 1.5 eV of the Fermi level the density of states, per eV and atom and averaged over about 0.1 eV, is highest (1.54) at −0.80 eV. It stays above half of that from −2.33 to −0.03 eV, which reaches beyond those 1.5 eV. Within 1.5 eV of the Fermi level it is lowest (0.35) at +0.90 eV.", "The remaining notes are on the crystal's structure and ground state.", "Another structure of this formula, one from OQMD in space group P4/mmm, lies 14 meV per atom below the crystal."]}, "run_times": {"this_property": ["Our DFT code, r²SCAN single point with density of states (8 atoms, 12×12×12 k-mesh, 22×22×22 k-mesh for the density of states): 3.9 min on 16 vCPUs (Intel Xeon)."]}}